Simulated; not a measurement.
{"formula": "FeCO3", "space_group": "C2/c", "property": "phonon spectrum", "method": {"name": "harmonic phonons by finite displacements in r²SCAN+U", "program": "The DFT code for the forces and phonopy 4.13 for the interpolation, with our own scripts for the force constants and sums", "known_error": "In our tests of r²SCAN on magnetic insulators, mostly with a U, the highest optical frequency at Γ, without any longitudinal shift, was typically 1% from the measured one and at worst 35% (17 crystals), and the entropy, which lacks the spins' part, up to 22% too low (4)."}, "notes": ["The force constants are from frozen waves at 20 distinct wavevectors, on a superlattice that is at least 11 Å across.", "Its magnetic state has less symmetry than its space group, as has any distortion that comes with it, which can split modes, and where it makes two kinds of one named point, the softer is listed.", "The LO–TO splitting is from Born charges and ε∞ found by perturbation theory with PBEsol+U, on the crystal as relaxed in PBEsol+U, with a U of 3.5 eV on Fe, so the longitudinal modes and the highest frequency are less sure than the rest.", "The optical frequencies at Γ are without the shift of the longitudinal modes.", "The sums over the modes are given whether or not the crystal survives to each temperature, and leave out anharmonicity, thermal expansion and the spins' part.", "An instability between the calculated wavevectors could be missed, as could a weak one to a uniform strain.", "The Debye temperature is that of a Debye spectrum with the same mean frequency, and can lie far from the usual one, which rests on the sound waves.", "Wavevectors q are in the reciprocal axes of the conventional cell.", "The remaining notes are on the crystal's structure and ground state.", "In our tests on oxides, the gap in r²SCAN with a U missed measured ones by 0.5 eV on average, and was about as often too wide as too narrow.", "r²SCAN+U can choose the wrong magnetic order, or give one to a crystal that really has none.", "With a U, an order of the d orbitals can distort a crystal far more than it really does."], "caution": "Some of these results are doubtful; see the notes after them.", "structure": {"cell": {"a": 8.058, "b": 4.747, "c": 5.788, "beta": 117.78}, "sites": [["Fe", "4c", 0.25, 0.25, 0], ["C", "4e", 0, 0.2476, 0.25], ["O", "4e", 0, 0.9765, 0.25], ["O", "8f", 0.1376, 0.3827, 0.2484]], "relaxed_in": "r²SCAN+U (U = 2.5 eV on Fe)", "starting_structure": "a measured one from the Crystallography Open Database"}, "values": {"has_imaginary_modes": false, "highest_frequency_cm-1": 1559, "optical_frequencies_at_gamma_cm-1": [131, 178, 183, 187, 196, 209, 216, 248, 270, 276, 278, 305, 315, 358, 397, 704, 711, 731, 735, 847, 853, 1092, 1093, 1343, 1386, 1401, 1409], "highest_longitudinal_frequency_at_gamma_cm-1": 1559, "frequencies_at_zone_boundary_cm-1": {"q = (0, 0, 1/2)": [71, 71, 113, 113, 177, 177, 208, 208, 221, 221, 254, 254, 275, 275, 311, 311, 404, 404, 711, 712, 727, 727, 860, 860, 1093, 1093, 1360, 1360, 1414, 1414], "q = (1, 0, 0)": [85, 126, 132, 151, 156, 187, 192, 214, 215, 228, 234, 276, 284, 324, 335, 335, 346, 357, 708, 711, 730, 731, 850, 852, 1089, 1091, 1419, 1445, 1461, 1509], "q = (1/2, 1/2, 0)": [115, 130, 131, 153, 191, 191, 197, 200, 225, 230, 245, 259, 281, 301, 318, 324, 358, 366, 698, 710, 727, 729, 850, 851, 1090, 1091, 1386, 1406, 1500, 1505], "q = (1/2, 1/2, 1/2)": [123, 132, 147, 151, 162, 189, 192, 204, 229, 232, 236, 264, 284, 323, 338, 338, 341, 355, 690, 717, 724, 728, 847, 853, 1089, 1092, 1361, 1435, 1465, 1517], "q = (1, 0, 1/2)": [132, 132, 139, 139, 183, 183, 205, 205, 243, 243, 258, 258, 268, 268, 328, 328, 354, 354, 711, 711, 730, 730, 851, 851, 1090, 1090, 1432, 1432, 1510, 1510]}, "dispersion_cm-1": {"(ζ, 0, 0)": {"ζ = 0": [0, 0, 0, 131, 178, 183, 196, 196, 216, 226, 248, 270, 276, 278, 305, 358, 383, 397, 704, 711, 733, 735, 850, 853, 1092, 1093, 1343, 1386, 1401, 1533], "ζ = 1/2": [70, 100, 143, 162, 166, 188, 200, 221, 223, 235, 237, 242, 264, 298, 327, 329, 371, 380, 712, 716, 722, 732, 850, 853, 1091, 1092, 1402, 1413, 1416, 1532], "ζ = 1": [85, 126, 132, 151, 156, 187, 192, 214, 215, 228, 234, 276, 284, 324, 335, 335, 346, 357, 708, 711, 730, 731, 850, 852, 1089, 1091, 1419, 1445, 1461, 1509]}, "(0, ζ, 0)": {"ζ = 0": [0, 0, 0, 131, 182, 183, 187, 196, 209, 227, 255, 270, 276, 278, 315, 358, 373, 397, 704, 711, 731, 736, 847, 853, 1092, 1093, 1343, 1386, 1409, 1548], "ζ = 1/2": [74, 126, 152, 158, 170, 185, 193, 207, 224, 236, 247, 266, 279, 300, 324, 335, 340, 369, 708, 711, 721, 722, 846, 853, 1090, 1092, 1406, 1423, 1453, 1521], "ζ = 1": [85, 126, 132, 151, 156, 187, 192, 214, 215, 228, 234, 276, 284, 324, 335, 335, 346, 357, 708, 711, 730, 731, 850, 852, 1089, 1091, 1419, 1445, 1461, 1509]}, "(0, 0, ζ)": {"ζ = 0": [0, 0, 0, 131, 178, 186, 196, 208, 216, 234, 248, 270, 276, 278, 305, 317, 397, 411, 704, 711, 731, 735, 853, 863, 1092, 1093, 1343, 1386, 1401, 1409], "ζ = 1/4*": [36, 40, 95, 120, 159, 186, 204, 221, 222, 232, 241, 265, 272, 278, 305, 317, 398, 410, 707, 712, 728, 731, 856, 863, 1092, 1093, 1350, 1379, 1406, 1408], "ζ = 1/2": [71, 71, 113, 113, 177, 177, 208, 208, 221, 221, 254, 254, 275, 275, 311, 311, 404, 404, 711, 712, 727, 727, 860, 860, 1093, 1093, 1360, 1360, 1414, 1414]}}, "density_of_states": {"bin_width_cm-1": 100, "percent_of_modes": [3, 20, 22, 15, 0, 0, 1, 13, 7, 0, 7, 0, 0, 3, 8, 2]}, "mean_frequency_cm-1": 557, "mean_frequency_by_element_cm-1": {"Fe": 197, "C": 1008, "O": 526}, "debye_temperature_of_the_mean_frequency_K": 1068, "widest_gap_cm-1": 276, "branch_groups": [{"branches": 18, "range_cm-1": [0, 414], "kinetic_energy_percent": {"O": 60, "Fe": 33}}, {"branches": 4, "range_cm-1": [690, 736], "kinetic_energy_percent": {"O": 93}}, {"branches": 2, "range_cm-1": [846, 863], "kinetic_energy_percent": {"C": 77, "O": 23}}, {"branches": 2, "range_cm-1": [1089, 1094], "kinetic_energy_percent": {"O": 100}}, {"branches": 4, "range_cm-1": [1343, 1559], "kinetic_energy_percent": {"C": 74, "O": 26}}], "zero_point_energy_meV_per_atom": 103.6, "vibrational_free_energy_meV_per_atom": {"50 K": 103, "100 K": 102, "200 K": 95, "298 K": 82, "600 K": 11, "1000 K": -133}, "vibrational_entropy_J_per_K_mol_atoms": {"50 K": 0.7, "100 K": 3.6, "200 K": 10.3, "298 K": 15.9, "600 K": 28.7, "1000 K": 39.9}, "isochoric_heat_capacity_J_per_K_mol_atoms": {"50 K": 2.0, "100 K": 6.8, "200 K": 12.5, "298 K": 15.6, "600 K": 20.6, "1000 K": 23.0}, "isochoric_specific_heat_at_298_K_J_per_g_K": 0.672, "mean_on_site_force_constant_N_per_m": {"Fe": 153, "C": 881, "O": 396}, "rms_displacement_along_one_axis_at_298_K_Å": null, "rms_displacement_along_one_axis_at_0_K_Å": null, "rms_displacement_by_axis_at_298_K_Å": null}, "measured": ["The measured heat capacity is 16.45 J/(K·mol of atoms), at 298 K (assessed by Robie and Hemingway, U.S. Geological Survey Bulletin 2131, 1995).", "The measured standard entropy is 19.1 J/(K·mol of atoms), at 298.15 K (assessed by Robie and Hemingway, U.S. Geological Survey Bulletin 2131, 1995).", "A measured heat capacity is at constant pressure, and so tends to lie above one at constant volume. It also includes any share of the spins and of the conduction electrons.", "A measured entropy includes any share of the spins and of the conduction electrons, and what expansion adds, which a value at a fixed volume leaves out.", "Measured on FeCO3 (siderite, R-3c): heat capacity 16.43 J/(K·mol of atoms) (298 K).", "Measured on FeCO3 (siderite, R-3c): heat capacity 19.63 cal/(mol K) (298 K).", "Measured on FeCO3 (siderite, R-3c): heat capacity 82.1 J/(mol K).", "Measured on FeCO3 (siderite, R-3c): standard entropy 93 J/(mol K) (298 K).", "Measured on FeCO3 (R-3c): standard entropy 92.9 J/(mol K) (298.15 K, evaluated table of thermochemical data)."], "ground_state": {"method": "r²SCAN+U", "program": "dft", "energy_above_hull_meV_per_atom": 0, "magnetic_order": "antiferromagnetic"}, "notes_on_the_results": {"notes": ["No mode is imaginary at the wavevectors that were calculated. Between them the interpolation dips to 16i cm⁻¹ in a few modes, which is probably its own error.", "The zone's boundary is listed only where a wave doubles the cell. The softest mode there has 51% of its kinetic energy on O, 38% on Fe and 11% on C. Fe moves furthest.", "The displacements are unsettled and may be far off, and the sums at 50 to 200 K are less sure than the rest, since they rest on the longest waves, which the interpolation makes too soft.", "The forces are those of its calculated antiferromagnetic order at 0 K.", "Its d or f orbitals are ordered, and how its modes split depends on which of their states the search found.", "The dispersion's lines are in the reciprocal axes of the conventional cell, and run from Γ up to the wave that doubles the primitive cell. A point with * is interpolated, which is least sure for the lowest branches, and can make a real mode imaginary. At ζ = 0 the longitudinal modes have their shift for that direction. The moments make some equivalent directions unlike. Each line is only one of those, and its indices don't say which. Here the interpolation may well make the lowest modes too soft.", "The remaining notes are on the crystal's structure and ground state.", "The crystal's relaxation began in space group R-3c with 10 atoms in the primitive cell, and didn't keep that symmetry."]}, "run_times": {"this_property": ["r²SCAN+U single point, 331 runs (spin-polarised): from 17 s (10 atoms, 256 k-points) to 3.9 min (40 atoms, 4×4×4 k-mesh) on 16 vCPUs (AMD EPYC), summing to 9.3 h.", "PBEsol+U single point, 4 runs (10 atoms, spin-polarised): from 6 s (60 k-points, light settings) to 25 s (100 k-points) on 4 vCPUs (AMD EPYC), summing to 47 s.", "PBEsol+U search for the lowest filling of the orbitals, 2 runs (10 atoms, 3×3×3 k-mesh, spin-polarised, light settings): 6 to 44 s each on 4 vCPUs (AMD EPYC).", "PBEsol+U relaxation, 2 runs (10 atoms, spin-polarised): 15 s (100 k-points, 8 steps) and 20 s (432 k-points, 2 steps) on 16 vCPUs (AMD EPYC).", "PBEsol+U single point with band energies, 3 runs (10 atoms, 432 k-points, spin-polarised): from 9 s (bands at 15 k-points) to 17 s (bands at 341 k-points) on 16 vCPUs (AMD EPYC), summing to 37 s.", "PBEsol+U DFPT permittivity and Born charges with their ground state (10 atoms, 168 k-points, spin-polarised): 1.7 min on 16 vCPUs (AMD EPYC).", "phonopy, phonon spectrum and thermal properties from given force constants (10 atoms): 7 s on 4 vCPUs (AMD EPYC).", "phonopy, phonon density of states from given force constants (10 atoms): 4 s on 4 vCPUs (AMD EPYC).", "phonopy, phonon dispersion from given force constants (10 atoms): 2 s on 4 vCPUs (AMD EPYC).", "Together these used 150 vCPU-hours."]}}